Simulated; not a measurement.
{"formula": "Ba2CuSb3", "space_group": "Fmmm", "property": "plasma frequency and Fermi velocity", "method": {"name": "r²SCAN+rVV10", "program": "The DFT code and BoltzTraP2 26.3.1", "known_error": "In our tests on 28 metals, its plasma frequencies missed the measured ones by 13% in the median and were mostly too high, most of all in the magnets Fe and FeSn, at 1.7 and 2.6 times the measured."}, "notes": ["BoltzTraP2 interpolated the bands from 704 irreducible k-points. The sums over the Fermi surface are at 300 K, without spin–orbit coupling. The plasma frequency is Drude's, unscreened. All electrons are taken to have one mean free path λ, which isn't calculated. Correlations that make electrons heavier are left out."], "values": {"plasma_frequency_eV": 2.43, "rms_fermi_velocity_1e5_m_per_s": 4.98, "resistivity_times_mean_free_path_1e-16_ohm_m2": 44.0, "lowest_plasma_frequency_eV": 1.18, "highest_plasma_frequency_eV": 2.96, "resistivity_times_mean_free_path_along_best_axis_1e-16_ohm_m2": 32.3, "resistivity_times_mean_free_path_along_worst_axis_1e-16_ohm_m2": 135}, "structure": {"cell": {"a": 9.7, "b": 10.147, "c": 15.935}, "sites": [["Ba", "8f", 0.25, 0.25, 0.25], ["Ba", "8g", 0.2322, 0, 0], ["Cu", "8i", 0, 0, 0.3267], ["Sb", "8i", 0, 0, 0.1698], ["Sb", "16m", 0, 0.2098, 0.41]], "relaxed_in": "r²SCAN+rVV10", "starting_structure": "a calculated one from the Alexandria database"}, "ground_state": {"method": "r²SCAN+rVV10", "program": "dft", "energy_above_hull_meV_per_atom": 60, "magnetic_order": "none"}, "notes_on_the_results": {"notes": ["The plasma frequency is 2.96 eV along b, 2.76 along c and 1.18 along a, with a root mean square of 2.43. On their own k-mesh, these sums have 0.30 states per eV and atom at the Fermi level.", "The resistivity times λ is 32.3 × 10⁻¹⁶ Ω m² along c, 33.5 along b and 135 along a, with a harmonic mean of 44.0."]}, "run_times": {"this_property": ["r²SCAN+rVV10 single point with band energies, 7 runs (12 atoms, 128 k-points): from 12 s (bands at 42 k-points) to 51 s (bands at 320 k-points) on 16 vCPUs (AMD EPYC), summing to 4.2 min.", "BoltzTraP2, band interpolation and Boltzmann transport, 4 runs (12 atoms, 5 bands): from 3 s (42 irreducible k-points) to 5 s (704 irreducible k-points) on 4 vCPUs (Intel Xeon), summing to 14 s.", "Together these used 68 vCPU-minutes."]}}